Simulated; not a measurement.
{"film": "amorphous Hf₂Si₂O₅N₂", "gas": "HCl", "bond": "Si–N", "reaction": "Si–N + HCl → Si–Cl + H–N", "method": "Plane-wave PAW DFT in VASP 6.6.1, at Γ, in fixed periodic cells with one molecule and no spin. The learned potential PET-MAD, with D3(BJ), proposed paths from each bond's roomiest sides, chose the bonds that DFT repeats, and chose the optimiser's steps. r²SCAN+rVV10 converged every minimum and saddle on its own forces at 400 eV, and relaxed down both sides of each saddle. Vibrations, and the energies that an outcome or a doubt quotes, are also at those settings. The other energies are single points at those structures, at 600 eV and with harder PAW datasets for most non-metals, in r²SCAN+rVV10, r²SCAN, rev-vdW-DF2 and PBE0-D3(BJ), of which the last three may prefer other structures. The top and the products were also tried as a triplet and with opposed spins, in r²SCAN+rVV10.", "cells": "The film is modelled by 6 periodic cells, with no surface, which were chosen from 12 for a low energy, a wide gap and few dangling bonds. First the learned potential PET-MAD-S 1.6 quenched them from the melt at a median of about 70 K/ps, with springs to keep hot anions from pairing. r²SCAN, in an earlier build of our DFT code, then aged each by keeping whichever of over 100 local disturbances lowered it, and r²SCAN+rVV10 relaxed it to zero stress. This record uses 3 of them, with their atoms relaxed again in VASP.", "atoms_in_a_cell": {"Hf": 20, "N": 20, "O": 50, "Si": 20}, "check_against_measurements": "These reactions missed our check against the literature, which is thin, and covers only H₂O and H₂ at Si–O, Ge–O, Si–Si and Si–N. With zero-point energies, r²SCAN+rVV10's lowest energies of reaction were 0.5 to 1.6 eV under four measured enthalpies, in silica, a sodium silicate and amorphous silicon, with one sign right. That mean error of 1.1 eV, or 530% of their size, misses both our first mark of 35% and the looser 0.3 eV that replaced it. Looking afterwards, we found each measured value between our lowest and typical ones, so these quickly made cells' most strained bonds are probably weaker than those that such measurements see. Only two of three measured orders were right, as H₂ came out harder to free from silicon than from its nitride. Two barriers met their mark of 25% on average, which says little: H₂'s release from silicon was 36% too high, and SiO₂'s typical barrier for H₂O matched a value that a model only extrapolates from the growth of cracks.", "known_errors": "In 14 such reactions of small molecules, all four functionals put the top too low against CCSD(T), by 0.16 to 0.23 eV on average (12 to 18%). So their agreement doesn't bound the error, and a rate may be 10³ to 10⁴ times too high at 25 °C, though tunnelling would raise the true one. Their energies of reaction were 0.03 to 0.05 eV off (4 to 8%). At 26 bonds in films, none of them a sulphide or selenide, our second DFT code agreed in r²SCAN+rVV10 to about 0.01 eV (1 to 2%). So did a 2×2×2 mesh, but for In₂O₃ and silicon's Si–Si, where it was 0.05 to 0.08 eV higher (3 to 13%). The search can miss the molecule's lowest pose near a bond, which leaves a barrier too low. The rest is by the learned potential. In a cell twice as wide, tops moved by 0.05 eV on average (3%) and products by 0.08 eV (13%), mostly down. The choice of random bonds leaves a typical value unsure by about 0.2 eV (11% of a top, and 27% of an energy of reaction), and a lowest value depends on these cells' few most strained bonds. The search is less sure in a film with a metal. In three of six such cases, twice the effort found a top or products 0.3 to 0.4 eV lower (about half the lowest values' mean size). It moved medians by up to 0.4 eV (45% of their mean size) for H₂O, and by up to 1.9 eV (160%) for HBr in Al₂O₃, so a large molecule's typical values in a dense film mean little.", "definitions": "The molecule H–Y splits across one of the film's bonds M–X, to give M–Y and X–H. Here M is Si, X is N, and Y is the molecule's Cl. In a silicate X may have no second Si, so that the reaction there cuts no bridge between two Si. Energies over the free gas include the strain of making room in a cell of fixed volume, which a surface would spare, and which can outweigh the bonds' own energies in a dense film or for a large molecule. The molecule reacts alone, inside the film. A second molecule, a surface, a charge or a radical can lower the barrier greatly. Other reactions, as where H goes to an atom that isn't bonded to M, weren't searched, and may be easier or end lower. These products too may lie lower once they have moved further apart. The top is the path's highest saddle, and the barrier counts from the lowest minimum found before it, which is usually the intact molecule near the bond or bound to M. Its way through the film to that minimum isn't included, and may be the slower step. The potential also proposed other forms of the molecule and of the products near the path's two ends, and the ways between those and the path weren't followed. The energy of reaction is that of the products' lowest form found. Where the film relaxed lower once the gas was taken away, energies count from that. Rates are for one bond, by harmonic transition-state theory, with no tunnelling or back reaction. Only the molecule, M, X and X's own H vibrate, none more softly than 60 cm⁻¹. A prefactor goes with the barrier as given, and so holds the zero-point term. The rate at 1 bar is the rate once there times the chance that a molecule is there, in equilibrium with an ideal gas, and free energies have each gas at 1 bar. The film needn't last at these temperatures.", "search": "The cells have 92 such bonds. The potential searched 24 at random, and 24 more whose tops or products were their cell's lowest in a quicker look at the rest. At the random ones it found products that didn't last at 16, a saddle at 3, the molecule falling apart once it was put there at 2, the molecule splitting at another bond first at 1, other bonds reacting too or instead at 1 and no path at 1. Those counts aren't DFT's. At each bond with a barrier the potential then tried eight more poses of the intact molecule, and any in which the film had moved far or settled was passed over. DFT relaxed the lowest if it looked likely to add at least 0.08 eV and a tenth to the barrier, beyond any lasting change of the film at the path's start. ", "summary_eV": {"the lowest top over the free gas": {"r²SCAN+rVV10": 0.76, "r²SCAN": 1.13, "rev-vdW-DF2": 0.9, "PBE0-D3(BJ)": 0.77, "note": "Of the 5 bonds studied, the molecule splits at another bond first at 1 and falls apart with no barrier once it's put there at 1. The lowest start with no barrier lies about 1.7 eV over the free gas, in r²SCAN+rVV10. M and X stay bonded."}, "the barrier at the bond with the lowest top": {"r²SCAN+rVV10": 0.63, "r²SCAN": 0.63, "rev-vdW-DF2": 0.62, "PBE0-D3(BJ)": 0.63, "note": "Of the 5 bonds studied, the molecule splits at another bond first at 1 and falls apart with no barrier once it's put there at 1. M and X stay bonded."}, "the lowest energy of reaction": {"r²SCAN+rVV10": -1.18, "r²SCAN": -0.83, "rev-vdW-DF2": -0.91, "PBE0-D3(BJ)": -1.29}, "a typical top over the free gas": {"note": "Of the 3 typical bonds studied, the molecule splits at another bond first at 1 and falls apart with no barrier once it's put there at 1."}, "a typical barrier": {"note": "Of the 3 typical bonds studied, the molecule splits at another bond first at 1 and falls apart with no barrier once it's put there at 1."}, "a typical energy of reaction": {"r²SCAN+rVV10": 0.75, "r²SCAN": 1.13, "rev-vdW-DF2": 0.87, "PBE0-D3(BJ)": 0.69, "note": "It's over 3 bonds. The potential found a path of this reaction's own at only 5 of 24 random bonds. M and X stay bonded at 1 of them."}}, "methods_agree_on": {"the sign of the lowest energy of reaction": true, "the sign of a typical energy of reaction": true, "the order of the bonds' tops": true, "the order of their energies of reaction": true}, "bonds": [{"cell": 2, "atoms_M_and_X": [109, 38], "chosen_for": "being typical", "outcome": "By DFT, the molecule splits at another bond first, so only these products are given, as DFT relaxed them from the potential's.", "over_the_free_gas_and_the_bare_film_eV": {"products": {"r²SCAN+rVV10": 2.77, "r²SCAN": 3.18, "rev-vdW-DF2": 2.74, "PBE0-D3(BJ)": 2.75}}, "r²SCAN+rVV10": {"zero-point_energies_to_add_eV": {"products": 0.15}, "bare_film": {"M's_neighbours_Å": "O 1.59, O 1.66, N 1.70, N 1.78", "X's_neighbours_Å": "Si 1.70, Si 1.73, Si 1.74", "angles_at_X_from_M_degrees": [122, 123], "distances_Å": {"M–X": 1.7}, "Bader_charges": {"M": 3.18, "X": -2.33}, "gap_at_Γ_eV": {"r²SCAN+rVV10": 3.14, "PBE0-D3(BJ)": 4.85}}, "products": {"distances_Å": {"M–X": 3.98, "M–Y": 2.1, "Y–H": 1.87, "X–H": 1.03}, "Bader_charges": {"M": 3.12, "X": -1.96, "Y": -0.77, "H": 0.47}, "Y's_neighbours_Å": "Si 2.10, Hf 2.89", "other_bonds_changed": {"made": {"Hf–O": 2, "Hf–N(X)": 1, "Hf–Cl(Y)": 1}, "parted": {"Hf–O": 3}}, "gap_at_Γ_eV": {"r²SCAN+rVV10": 3.27, "PBE0-D3(BJ)": 4.95}}, "atoms_about_M_in_the_products_Å": "Si(M) 0.00 0.00 0.00; O -0.73 1.24 0.64; O -0.73 -1.46 0.11; N 0.63 0.07 -1.60; Cl(Y) 1.45 -0.73 1.33; Si -0.50 -0.21 -2.84; H(H) 2.66 0.56 1.95; Hf -0.48 -2.84 1.75; N(X) 3.24 1.40 1.85; Si 3.82 1.51 0.06; O 0.97 -0.59 4.06; N 0.86 2.28 3.49; N 3.24 3.02 -0.50; Si 2.43 2.58 2.90; N 1.87 3.81 1.82; O 3.80 -1.12 2.82; Si 3.13 4.16 0.78; O 5.33 1.43 0.63; Hf 5.31 0.78 2.53; O 3.47 2.99 4.11", "rates": {"25 °C": {"free_energy_of_reaction_eV": 3.38}, "400 °C": {"free_energy_of_reaction_eV": 3.99}, "900 °C": {"free_energy_of_reaction_eV": 4.78}}}}, {"cell": 3, "atoms_M_and_X": [91, 21], "chosen_for": "a low top", "outcome": "The path has 2 saddles. The barrier counts from another minimum of the molecule's, which lies 0.08 eV under the path's start. That minimum was found close by in another search, which may not be among these runs. The molecule rests on another atom than M, and the barrier includes its move from there, where it may split more easily. M and X stay bonded in the products.", "over_the_free_gas_and_the_bare_film_eV": {"before the top": {"r²SCAN+rVV10": 0.13, "r²SCAN": 0.5, "rev-vdW-DF2": 0.28, "PBE0-D3(BJ)": 0.14}, "top": {"r²SCAN+rVV10": 0.76, "r²SCAN": 1.13, "rev-vdW-DF2": 0.9, "PBE0-D3(BJ)": 0.77}, "products": {"r²SCAN+rVV10": 0.42, "r²SCAN": 0.78, "rev-vdW-DF2": 0.58, "PBE0-D3(BJ)": 0.35}}, "barrier_eV": {"r²SCAN+rVV10": 0.63, "r²SCAN": 0.63, "rev-vdW-DF2": 0.62, "PBE0-D3(BJ)": 0.63}, "r²SCAN+rVV10": {"zero-point_energies_to_add_eV": {"before the top": 0.07, "top": 0.0, "products": 0.13}, "top's_imaginary_wavenumber_with_the_rest_of_the_film_held_per_cm": 259, "each_step's_start,_saddle_and_end_over_the_path's_start,_at_the_search's_settings,_eV": [[0.0, 0.56, 0.33], [0.33, 0.45, 0.24]], "bare_film": {"M's_neighbours_Å": "O 1.61, O 1.61, O 1.64, N 1.70", "X's_neighbours_Å": "Si 1.70, Si 1.73, Hf 2.33, Hf 2.36", "angles_at_X_from_M_degrees": [88, 121, 142], "distances_Å": {"M–X": 1.7}, "Bader_charges": {"M": 3.22, "X": -2.18}, "gap_at_Γ_eV": {"r²SCAN+rVV10": 3.23, "PBE0-D3(BJ)": 4.96}}, "before the top": {"distances_Å": {"M–X": 1.7, "M–Y": 3.83, "Y–H": 1.3, "X–H": 5.28}, "Bader_charges": {"M": 3.22, "X": -2.18, "Y": -0.36, "H": 0.37}, "Y's_neighbours_Å": "H 1.30, Hf 3.15", "gap_at_Γ_eV": {"r²SCAN+rVV10": 3.24, "PBE0-D3(BJ)": 4.97}}, "top": {"distances_Å": {"M–X": 1.74, "M–Y": 2.88, "Y–H": 1.42, "X–H": 1.46}, "Bader_charges": {"M": 3.22, "X": -2.12, "Y": -0.51, "H": 0.39}, "gap_at_Γ_eV": {"r²SCAN+rVV10": 3.28, "PBE0-D3(BJ)": 5.01}}, "products": {"distances_Å": {"M–X": 1.81, "M–Y": 2.29, "Y–H": 2.07, "X–H": 1.05}, "Bader_charges": {"M": 3.18, "X": -1.97, "Y": -0.74, "H": 0.44}, "Y's_neighbours_Å": "Si 2.29", "gap_at_Γ_eV": {"r²SCAN+rVV10": 3.32, "PBE0-D3(BJ)": 5.05}}, "atoms_about_M_at_the_top_Å": "Si(M) 0.00 0.00 0.00; O 0.41 1.48 0.48; O 1.04 -0.43 -1.17; O -1.41 -0.29 -0.75; N(X) 0.53 -1.16 1.19; H(H) -0.56 -0.57 1.95; Hf 2.56 -1.31 -0.04; Cl(Y) -1.90 -0.12 2.17; Si 1.54 -1.41 2.61; Hf -0.75 -3.21 1.74; N 3.13 -1.51 1.97; O 1.35 -0.32 3.75; O 0.81 -2.79 3.08; O -1.40 0.90 4.66; Si -2.40 -0.37 5.04; O -3.53 -1.18 4.23", "rates": {"25 °C": {"log10_prefactor_per_s": 13.4, "log10_rate_once_there_per_s": 2.8, "log10_rate_at_1_bar_per_s": -7.7, "its_range_over_the_methods": [-14.0, -7.7], "free_energy_of_reaction_eV": 1.0}, "400 °C": {"log10_prefactor_per_s": 12.9, "log10_rate_once_there_per_s": 8.2, "log10_rate_at_1_bar_per_s": -0.6, "its_range_over_the_methods": [-3.3, -0.6], "free_energy_of_reaction_eV": 1.59}, "900 °C": {"log10_prefactor_per_s": 12.7, "log10_rate_once_there_per_s": 10.0, "log10_rate_at_1_bar_per_s": 2.0, "its_range_over_the_methods": [0.4, 2.0], "free_energy_of_reaction_eV": 2.35}}}}, {"cell": 3, "atoms_M_and_X": [92, 33], "chosen_for": "being typical", "outcome": "The path has one saddle. The molecule rests on another atom than M, and the barrier includes its move from there, where it may split more easily. The products' lowest form is 0.57 eV under the path's own end. M and X stay bonded in the products.", "over_the_free_gas_and_the_bare_film_eV": {"before the top": {"r²SCAN+rVV10": 1.86, "r²SCAN": 2.26, "rev-vdW-DF2": 1.93, "PBE0-D3(BJ)": 1.82}, "top": {"r²SCAN+rVV10": 2.05, "r²SCAN": 2.45, "rev-vdW-DF2": 2.11, "PBE0-D3(BJ)": 2.04}, "products": {"r²SCAN+rVV10": 0.66, "r²SCAN": 1.05, "rev-vdW-DF2": 0.77, "PBE0-D3(BJ)": 0.6}}, "barrier_eV": {"r²SCAN+rVV10": 0.19, "r²SCAN": 0.19, "rev-vdW-DF2": 0.17, "PBE0-D3(BJ)": 0.22}, "r²SCAN+rVV10": {"zero-point_energies_to_add_eV": {"before the top": 0.08, "top": 0.01, "products": 0.16}, "top's_imaginary_wavenumber_with_the_rest_of_the_film_held_per_cm": 539, "bare_film": {"M's_neighbours_Å": "O 1.59, N 1.72, N 1.72, O 1.73", "X's_neighbours_Å": "Si 1.72, Si 1.72, Si 1.75", "angles_at_X_from_M_degrees": [109, 128], "distances_Å": {"M–X": 1.72}, "Bader_charges": {"M": 3.15, "X": -2.31}, "gap_at_Γ_eV": {"r²SCAN+rVV10": 3.23, "PBE0-D3(BJ)": 4.96}}, "before the top": {"distances_Å": {"M–X": 1.74, "M–Y": 2.89, "Y–H": 1.3, "X–H": 2.38}, "Bader_charges": {"M": 3.14, "X": -2.3, "Y": -0.35, "H": 0.31}, "Y's_neighbours_Å": "H 1.30, Hf 2.75", "other_bonds_changed": {"made": {"Hf–Cl(Y)": 1}}, "gap_at_Γ_eV": {"r²SCAN+rVV10": 3.36, "PBE0-D3(BJ)": 5.08}}, "top": {"distances_Å": {"M–X": 1.79, "M–Y": 2.72, "Y–H": 1.47, "X–H": 1.51}, "Bader_charges": {"M": 3.15, "X": -2.19, "Y": -0.52, "H": 0.38}, "other_bonds_changed": {"made": {"Hf–Cl(Y)": 1}}, "gap_at_Γ_eV": {"r²SCAN+rVV10": 3.37, "PBE0-D3(BJ)": 5.08}}, "products": {"distances_Å": {"M–X": 1.87, "M–Y": 2.33, "Y–H": 3.71, "X–H": 1.05}, "Bader_charges": {"M": 3.11, "X": -2.09, "Y": -0.74, "H": 0.52}, "Y's_neighbours_Å": "Si 2.33, Hf 2.81, Hf 2.88", "other_bonds_changed": {"made": {"Hf–Cl(Y)": 2}}, "gap_at_Γ_eV": {"r²SCAN+rVV10": 3.32, "PBE0-D3(BJ)": 5.03}}, "atoms_about_M_at_the_top_Å": "Si(M) 0.00 0.00 0.00; O -0.56 -0.74 -1.28; O -1.23 0.85 0.79; N 1.12 1.31 0.06; N(X) 0.57 -1.27 1.12; H(H) 1.70 -1.15 0.12; Cl(Y) 2.27 -0.88 -1.20; Si -2.40 -0.12 1.38; O -2.13 -1.61 0.86; Si 0.87 -0.52 2.70; O 0.71 1.13 2.68; Hf 1.95 1.73 -1.94; Si 0.91 -3.04 1.06; O 2.50 -0.58 2.61; O 0.27 -3.84 -0.23; O 2.55 -3.15 0.97; O 0.54 -3.66 2.50; O 3.32 0.72 -2.96; O 4.22 -2.47 -0.86", "rates": {"25 °C": {"log10_prefactor_per_s": 13.7, "log10_rate_once_there_per_s": 10.5, "log10_rate_at_1_bar_per_s": -29.8, "its_range_over_the_methods": [-36.5, -29.5], "free_energy_of_reaction_eV": 1.27}, "400 °C": {"log10_prefactor_per_s": 13.1, "log10_rate_once_there_per_s": 11.7, "log10_rate_at_1_bar_per_s": -10.5, "its_range_over_the_methods": [-13.5, -10.4], "free_energy_of_reaction_eV": 1.88}, "900 °C": {"log10_prefactor_per_s": 13.0, "log10_rate_once_there_per_s": 12.2, "log10_rate_at_1_bar_per_s": -3.8, "its_range_over_the_methods": [-5.5, -3.7], "free_energy_of_reaction_eV": 2.67}}}}, {"cell": 3, "atoms_M_and_X": [93, 40], "chosen_for": "a low top", "outcome": "The path has one saddle. The barrier counts from another minimum of the molecule's, which lies 0.83 eV under the path's start. That minimum was found close by in another search, which may not be among these runs. The molecule rests on another atom than M, and the barrier includes its move from there, where it may split more easily. M and X stay bonded in the products.", "over_the_free_gas_and_the_bare_film_eV": {"before the top": {"r²SCAN+rVV10": 0.13, "r²SCAN": 0.5, "rev-vdW-DF2": 0.28, "PBE0-D3(BJ)": 0.14}, "top": {"r²SCAN+rVV10": 1.32, "r²SCAN": 1.7, "rev-vdW-DF2": 1.44, "PBE0-D3(BJ)": 1.34}, "products": {"r²SCAN+rVV10": 0.44, "r²SCAN": 0.8, "rev-vdW-DF2": 0.58, "PBE0-D3(BJ)": 0.33}}, "barrier_eV": {"r²SCAN+rVV10": 1.19, "r²SCAN": 1.2, "rev-vdW-DF2": 1.16, "PBE0-D3(BJ)": 1.2}, "r²SCAN+rVV10": {"zero-point_energies_to_add_eV": {"before the top": 0.07, "top": 0.01, "products": 0.17}, "top's_imaginary_wavenumber_with_the_rest_of_the_film_held_per_cm": 900, "bare_film": {"M's_neighbours_Å": "O 1.65, O 1.66, N 1.72, N 1.75", "X's_neighbours_Å": "Si 1.73, Si 1.75, Si 1.78", "angles_at_X_from_M_degrees": [110, 120], "distances_Å": {"M–X": 1.75}, "Bader_charges": {"M": 3.15, "X": -2.3}, "gap_at_Γ_eV": {"r²SCAN+rVV10": 3.23, "PBE0-D3(BJ)": 4.96}}, "before the top": {"distances_Å": {"M–X": 1.75, "M–Y": 5.82, "Y–H": 1.3, "X–H": 4.96}, "Bader_charges": {"M": 3.15, "X": -2.3, "Y": -0.36, "H": 0.37}, "Y's_neighbours_Å": "H 1.30, Hf 3.15", "gap_at_Γ_eV": {"r²SCAN+rVV10": 3.24, "PBE0-D3(BJ)": 4.97}}, "top": {"distances_Å": {"M–X": 1.8, "M–Y": 3.12, "Y–H": 1.53, "X–H": 1.42}, "Bader_charges": {"M": 3.15, "X": -2.17, "Y": -0.54, "H": 0.43}, "other_bonds_changed": {"made": {"Hf–Cl(Y)": 1}}, "gap_at_Γ_eV": {"r²SCAN+rVV10": 3.23, "PBE0-D3(BJ)": 4.95}}, "products": {"distances_Å": {"M–X": 2.12, "M–Y": 2.22, "Y–H": 2.28, "X–H": 1.03}, "Bader_charges": {"M": 3.08, "X": -2.0, "Y": -0.7, "H": 0.48}, "Y's_neighbours_Å": "Si 2.22, Hf 2.80", "other_bonds_changed": {"made": {"Hf–Cl(Y)": 1, "Hf–O": 1}, "parted": {"Hf–N": 1}}, "gap_at_Γ_eV": {"r²SCAN+rVV10": 3.21, "PBE0-D3(BJ)": 4.94}}, "atoms_about_M_at_the_top_Å": "Si(M) 0.00 0.00 0.00; O 1.63 0.17 -0.09; O -0.45 1.57 0.11; N -0.37 -0.87 -1.43; N(X) -0.74 -0.81 1.43; H(H) 0.28 -1.80 1.34; Si -0.62 0.28 -2.68; Si -0.15 0.03 2.88; O 0.91 1.28 2.45; O -2.90 0.29 0.25; Si -2.64 -0.87 1.36; Cl(Y) 1.65 -2.42 1.06; O -0.49 -3.28 -0.30; O 1.61 -2.72 -1.76; Hf 3.56 -0.63 0.42; O 3.00 -0.29 2.33; O -1.47 0.74 3.43; O -3.17 -2.32 0.87; N 0.29 -0.97 4.11; O 4.43 -2.29 0.10; O 1.43 -3.49 3.44", "rates": {"25 °C": {"log10_prefactor_per_s": 13.2, "log10_rate_once_there_per_s": -6.9, "log10_rate_at_1_bar_per_s": -17.4, "its_range_over_the_methods": [-23.8, -17.4], "free_energy_of_reaction_eV": 1.07}, "400 °C": {"log10_prefactor_per_s": 12.6, "log10_rate_once_there_per_s": 3.7, "log10_rate_at_1_bar_per_s": -5.0, "its_range_over_the_methods": [-7.9, -5.0], "free_energy_of_reaction_eV": 1.68}, "900 °C": {"log10_prefactor_per_s": 12.4, "log10_rate_once_there_per_s": 7.3, "log10_rate_at_1_bar_per_s": -0.7, "its_range_over_the_methods": [-2.3, -0.7], "free_energy_of_reaction_eV": 2.48}}}, "doubts": ["Some of these results are doubtful; see the notes after them."], "notes_on_the_results": {"doubts": ["The path's stretches weren't all joined by saddles' own descents, so it may have a further hump."]}}, {"cell": 3, "atoms_M_and_X": [109, 40], "chosen_for": "low products and being typical", "outcome": "Once put beside the bond, the molecule falls apart with no barrier. It was let go from a structure that the potential had relaxed with the molecule held together, which is no minimum, and which r²SCAN+rVV10 at 400 eV puts about 1.7 eV over the free gas.", "over_the_free_gas_and_the_bare_film_eV": {"products": {"r²SCAN+rVV10": -1.18, "r²SCAN": -0.83, "rev-vdW-DF2": -0.91, "PBE0-D3(BJ)": -1.29}}, "r²SCAN+rVV10": {"zero-point_energies_to_add_eV": {"products": 0.18}, "bare_film": {"M's_neighbours_Å": "O 1.62, O 1.64, O 1.64, N 1.78", "X's_neighbours_Å": "Si 1.73, Si 1.75, Si 1.78", "angles_at_X_from_M_degrees": [116, 120], "distances_Å": {"M–X": 1.78}, "Bader_charges": {"M": 3.21, "X": -2.3}, "gap_at_Γ_eV": {"r²SCAN+rVV10": 3.23, "PBE0-D3(BJ)": 4.96}}, "products": {"distances_Å": {"M–X": 3.51, "M–Y": 2.0, "Y–H": 2.43, "X–H": 1.02}, "Bader_charges": {"M": 3.19, "X": -2.02, "Y": -0.78, "H": 0.49}, "Y's_neighbours_Å": "Si 2.00", "gap_at_Γ_eV": {"r²SCAN+rVV10": 3.2, "PBE0-D3(BJ)": 4.92}}, "atoms_about_M_in_the_products_Å": "Si(M) 0.00 0.00 0.00; O -0.91 0.62 1.17; O -0.75 -1.17 -0.81; O 0.46 1.18 -1.04; Cl(Y) 1.36 -1.02 1.06; Si -1.76 2.06 1.15; O 1.91 1.90 1.76; N(X) 3.49 0.38 -0.05; H(H) 3.49 -0.64 -0.04; Si 3.33 1.22 1.41; O 2.95 -2.12 -1.63; Si 3.69 1.11 -1.52; N 3.08 0.26 -2.89; O 1.18 -3.09 2.79; Si 1.21 -3.99 1.49; O 3.31 2.71 -1.40; N 3.69 0.30 2.76; O 4.34 2.55 1.16; O 4.67 -2.15 1.73; O 5.28 1.19 -1.94; O 6.31 0.88 0.58", "rates": {"25 °C": {"free_energy_of_reaction_eV": -0.55}, "400 °C": {"free_energy_of_reaction_eV": 0.07}, "900 °C": {"free_energy_of_reaction_eV": 0.86}}}}], "run_times": ["r²SCAN+rVV10 relaxation of the film alone, in VASP, 3 runs (110 atoms): 228 to 423 s each on 16 vCPUs (AMD EPYC, Intel Xeon).", "a search for the reaction's paths with the learned potential PET-MAD and D3(BJ), 3 runs (112 atoms): 7,508 to 10,452 s each on 8 vCPUs (AMD EPYC).", "r²SCAN+rVV10 search for the saddle and its two sides, in VASP, with the learned potential PET-MAD choosing the steps, 5 runs (112 atoms): 1,642 to 6,262 s each on 16 vCPUs (AMD EPYC, Intel Xeon).", "r²SCAN+rVV10 relaxation of the products, in VASP, with the learned potential PET-MAD choosing the steps, 5 runs (112 atoms): 192 to 564 s each on 16 vCPUs (AMD EPYC, Intel Xeon).", "r²SCAN+rVV10 relaxation of the film once the gas is taken out, in VASP, with the learned potential PET-MAD choosing the steps, 5 runs (110 atoms): 348 to 539 s each on 16 vCPUs (AMD EPYC, Intel Xeon).", "a search for the molecule's other poses with the learned potential PET-MAD and D3(BJ), 3 runs (112 atoms): 70 to 98 s each on 4 vCPUs (AMD EPYC).", "single points in r²SCAN+rVV10, then rev-vdW-DF2, then r²SCAN, then PBE0-D3(BJ), in VASP, 13 runs (2 to 112 atoms): 176 to 3,366 s each on 16 vCPUs (AMD EPYC, Intel Xeon).", "r²SCAN+rVV10 vibrations of the reacting atoms, by finite differences, in VASP, 16 runs (110 to 112 atoms): 686 to 2,206 s each on 16 vCPUs (AMD EPYC, Intel Xeon).", "r²SCAN+rVV10 single points with no spin, opposed spins and as a triplet, in VASP, 8 runs (112 atoms): 721 to 2,004 s each on 16 vCPUs (AMD EPYC, Intel Xeon).", "r²SCAN+rVV10 relaxation and vibrations of the free gas, in VASP (2 atoms): 303 s on 16 vCPUs (Intel Xeon)."]}